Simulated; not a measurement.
{"material": "monolayer Bi₂Te₃ on W(110)", "family": "contacts to monolayer semiconductors", "design": {"channel": "Bi2Te3", "contact": "W", "face": null}, "system": "monolayer Bi₂Te₃ on W(110)", "channel": "Bi₂Te₃", "contact": "W", "contact_structure": "bcc", "contact_face": "(110)", "method": "One unstrained sheet on a slab of the contact, relaxed in r²SCAN+rVV10 by our DFT code, with 0.1 eV of Gaussian smearing, from a structure that the learned potential PET-MAD had chosen and relaxed. The Fermi level and the electrostatic potential are from r²SCAN+rVV10 single points in our DFT code. The work of separation is from r²SCAN+rVV10 single points on the whole and its two parts, in our DFT code. The free sheet's HSE06 band edges, from our DFT code, with spin–orbit shifts from HSE06 runs with and without the coupling in our DFT code, are placed by the electrostatic potential at the sheet's innermost atoms. The values are the cells' weighted mean. The check against measurements used spin–orbit shifts from r²SCAN+rVV10 in VASP, and wasn't repeated with the shifts that are used here.", "check_against_measurements": {"summary": "Against published spectra of 18 monolayers on clean conductors (such as those of Bruix et al.), hole barriers were 0.20 eV off (root mean square, and 0.64 at worst), and the change from one channel to another 0.13 eV off, while three monolayer transistors' electron barriers (Xing et al. and Liu et al.) were 0.16 to 0.63 eV under the calculated ones. The change from one contact to another is much less sure: in those spectra it was 0.23 eV off, no better than predicting no change (0.20), and in devices, mostly of thicker flakes that were calculated as one sheet, it was 0.34 eV off against 0.42, a gain that rests on one laboratory's series, with only 5 of 14 large calculated changes measured at half their size or more. One more measured contact gave no result, as its relaxation didn't settle. A later comparison, with one spectrum each of MoSSe, WSSe, PtTe₂, phosphorene, arsenene and PbI₂ (such as that of Sakano et al.), was worse: their hole barriers were 0.38 eV off (0.73 for phosphorene), and a change of channel 0.41 eV, against 0.73 for predicting none. Beyond those, only the dichalcogenides of Mo and W, PtSe₂, InSe and GaSe were compared. The other properties, the metallic compounds and most of the other contacts weren't.", "properties": {"electron barrier": {"bar": "missed, with an error of 0.23 eV in a change of contact in spectra, against 0.20 for predicting no change, though it met the bar in devices and, over all the spectra, for a change of channel", "least_change_taken_as_resolved": "0.45 eV"}, "hole barrier": {"bar": "missed, with an error of 0.23 eV in a change of contact in spectra, against 0.20 for predicting no change, though it met the bar in devices and, over all the spectra, for a change of channel", "least_change_taken_as_resolved": "0.45 eV"}}, "failed": {"a barrier's change between two contacts, against spectra": "an error in a change of 0.23 eV, against a bar of 0.40 and 0.20 for predicting no change, though it beat that against devices"}}, "limits": "This is an ideal, clean and static contact to an undoped sheet, unlike a metal that is evaporated straight onto one. The free sheet's edges are moved rigidly, which leaves out the contact's screening of the gap and the mixing of their states. Barriers read from transistors can be far lower. Only pure Fe, Co and Ni have spin, and no charge density wave is looked for, though a contact's free top layer can relax into one. The sheet can shift one thin slab's work function by up to about 0.3 eV.", "caution": "Some of these results are doubtful; see the notes after them.", "definitions": "The electron barrier is the sheet's conduction edge less the Fermi level, and the hole barrier the Fermi level less its valence edge. The spacing is between the two facing planes of atoms. The work of separation parts the two without letting either relax.", "free_sheet": {"structure": "quintuple layer", "lattice_A": [4.372, 4.372], "ionisation_energy_eV": 5.577, "electron_affinity_eV": 5.139}, "values": {"electron_barrier_eV": -0.272, "hole_barrier_eV": 0.71, "work_function_of_slab_underside_eV": 4.996, "vacuum_level_change_on_adding_sheet_eV": 0.002, "rigid_work_of_separation_J_per_m2": 4.148, "spacing_between_outer_planes_A": 2.151}, "cells": [{"contact_thickness": "4 planes", "contact_strains": [0.0266, -0.0221], "area_A2": 49.66, "weight": 0.5, "values": {"electron_barrier_eV": -0.281, "hole_barrier_eV": 0.718, "work_function_of_slab_underside_eV": 5.013, "vacuum_level_change_on_adding_sheet_eV": -0.018, "rigid_work_of_separation_J_per_m2": 4.163, "spacing_between_outer_planes_A": 2.149}, "largest_force_eV_per_A": 0.024, "structure_from_learned_potential": {"cell_A": [[4.372, 0.0, 0.0], [-2.186, 11.359, 0.0], [0.0, 0.0, 32.185]], "symbols": ["Bi", "Bi", "Te", "Te", "Te", "Bi", "Bi", "Te", "Te", "Te", "Bi", "Bi", "Te", "Te", "Te", "W", "W", "W", "W", "W", "W", "W", "W", "W", "W", "W", "W", "W", "W", "W", "W", "W", "W", "W", "W", "W", "W", "W", "W", "W", "W", "W", "W"], "positions_A": [[3.357, -1.673, 23.139], [4.384, -1.225, 18.566], [5.485, -0.367, 21.281], [2.258, -0.219, 15.75], [3.336, 0.924, 24.837], [5.51, 2.22, 23.25], [5.534, 4.719, 19.455], [7.734, 3.023, 20.523], [6.553, 3.242, 15.769], [5.474, 4.587, 25.185], [3.32, 5.903, 23.473], [4.368, 8.033, 18.508], [5.442, 7.051, 21.329], [2.136, 6.719, 15.768], [3.291, 8.406, 24.997], [0.007, -0.02, 13.662], [2.189, 1.6, 13.614], [0.0, 3.256, 13.691], [2.183, 4.9, 13.616], [-0.006, 6.524, 13.664], [2.189, 8.159, 13.528], [-0.003, 9.697, 13.526], [2.186, 9.736, 11.392], [2.186, 0.0, 11.392], [0.0, 1.623, 11.392], [2.186, 3.245, 11.392], [0.0, 4.868, 11.392], [2.186, 6.491, 11.392], [0.0, 8.114, 11.392], [2.186, 8.114, 9.157], [0.0, 9.736, 9.157], [4.372, 0.0, 9.157], [2.186, 1.623, 9.157], [0.0, 3.245, 9.157], [2.186, 4.868, 9.157], [0.0, 6.491, 9.157], [2.186, 6.491, 7.0], [0.0, 8.114, 7.0], [2.186, 9.736, 7.0], [2.186, 0.0, 7.0], [0.0, 1.623, 7.0], [2.186, 3.245, 7.0], [0.0, 4.868, 7.0]]}, "structure_after_dft": {"cell_A": [[4.372, 0.0, 0.0], [-2.186, 11.359, 0.0], [0.0, 0.0, 32.185]], "symbols": ["Bi", "Bi", "Te", "Te", "Te", "Bi", "Bi", "Te", "Te", "Te", "Bi", "Bi", "Te", "Te", "Te", "W", "W", "W", "W", "W", "W", "W", "W", "W", "W", "W", "W", "W", "W", "W", "W", "W", "W", "W", "W", "W", "W", "W", "W", "W", "W", "W", "W"], "positions_A": [[3.095, -1.025, 23.342], [4.293, -0.988, 18.718], [5.27, 0.08, 21.318], [2.181, -0.2, 15.712], [3.19, 1.497, 24.978], [5.298, 2.773, 23.295], [5.13, 5.712, 19.66], [7.592, 3.976, 21.055], [6.555, 3.246, 15.732], [5.558, 5.022, 25.216], [3.302, 6.419, 23.51], [4.235, 8.371, 18.077], [5.604, 7.694, 21.621], [2.212, 6.703, 15.714], [3.096, 8.962, 25.089], [-0.0, -0.027, 13.626], [2.186, 1.625, 13.556], [-0.0, 3.243, 13.655], [2.184, 4.869, 13.56], [-0.0, 6.51, 13.621], [2.182, 8.145, 13.488], [0.002, 9.702, 13.49], [2.186, 9.736, 11.358], [2.186, 0.0, 11.358], [0.0, 1.623, 11.358], [2.186, 3.245, 11.358], [0.0, 4.868, 11.358], [2.186, 6.491, 11.358], [0.0, 8.114, 11.358], [2.186, 8.114, 9.118], [0.0, 9.736, 9.118], [4.372, 0.0, 9.118], [2.186, 1.623, 9.118], [0.0, 3.245, 9.118], [2.186, 4.868, 9.118], [0.0, 6.491, 9.118], [2.186, 6.491, 6.95], [0.0, 8.114, 6.95], [2.186, 9.736, 6.95], [2.186, 0.0, 6.95], [0.0, 1.623, 6.95], [2.186, 3.245, 6.95], [0.0, 4.868, 6.95]]}}, {"contact_thickness": "5 planes", "contact_strains": [0.0266, -0.0221], "area_A2": 49.66, "weight": 0.5, "values": {"electron_barrier_eV": -0.264, "hole_barrier_eV": 0.702, "work_function_of_slab_underside_eV": 4.979, "vacuum_level_change_on_adding_sheet_eV": 0.022, "rigid_work_of_separation_J_per_m2": 4.133, "spacing_between_outer_planes_A": 2.153}, "largest_force_eV_per_A": 0.025, "structure_from_learned_potential": {"cell_A": [[4.372, 0.0, 0.0], [-2.186, 11.359, 0.0], [0.0, 0.0, 34.383]], "symbols": ["Bi", "Bi", "Te", "Te", "Te", "Bi", "Bi", "Te", "Te", "Te", "Bi", "Bi", "Te", "Te", "Te", "W", "W", "W", "W", "W", "W", "W", "W", "W", "W", "W", "W", "W", "W", "W", "W", "W", "W", "W", "W", "W", "W", "W", "W", "W", "W", "W", "W", "W", "W", "W", "W", "W", "W", "W"], "positions_A": [[3.31, -1.916, 25.382], [4.304, -1.347, 20.791], [5.423, -0.609, 23.518], [2.227, -0.218, 17.996], [3.248, 0.705, 27.08], [5.422, 1.99, 25.495], [5.54, 4.563, 21.563], [7.742, 2.906, 22.662], [6.539, 3.245, 18.014], [5.457, 4.37, 27.383], [3.314, 5.648, 25.626], [4.282, 7.895, 20.767], [5.455, 6.85, 23.523], [2.117, 6.719, 18.01], [3.246, 8.116, 27.206], [0.005, -0.022, 15.914], [2.188, 1.599, 15.858], [0.0, 3.253, 15.93], [2.185, 4.901, 15.862], [-0.004, 6.523, 15.905], [2.188, 8.159, 15.775], [-0.002, 9.697, 15.77], [2.186, 9.736, 13.64], [2.186, 0.0, 13.64], [0.0, 1.623, 13.64], [2.186, 3.245, 13.64], [0.0, 4.868, 13.64], [2.186, 6.491, 13.64], [0.0, 8.114, 13.64], [2.186, 8.114, 11.396], [0.0, 9.736, 11.396], [4.372, 0.0, 11.396], [2.186, 1.623, 11.396], [0.0, 3.245, 11.396], [2.186, 4.868, 11.396], [0.0, 6.491, 11.396], [2.186, 6.491, 9.156], [0.0, 8.114, 9.156], [2.186, 9.736, 9.156], [2.186, 0.0, 9.156], [0.0, 1.623, 9.156], [2.186, 3.245, 9.156], [0.0, 4.868, 9.156], [2.186, 4.868, 7.0], [0.0, 6.491, 7.0], [2.186, 8.114, 7.0], [0.0, 9.736, 7.0], [0.0, 0.0, 7.0], [2.186, 1.623, 7.0], [0.0, 3.245, 7.0]]}, "structure_after_dft": {"cell_A": [[4.372, 0.0, 0.0], [-2.186, 11.359, 0.0], [0.0, 0.0, 34.383]], "symbols": ["Bi", "Bi", "Te", "Te", "Te", "Bi", "Bi", "Te", "Te", "Te", "Bi", "Bi", "Te", "Te", "Te", "W", "W", "W", "W", "W", "W", "W", "W", "W", "W", "W", "W", "W", "W", "W", "W", "W", "W", "W", "W", "W", "W", "W", "W", "W", "W", "W", "W", "W", "W", "W", "W", "W", "W", "W"], "positions_A": [[3.114, -1.048, 25.558], [4.289, -0.987, 20.939], [5.29, 0.064, 23.539], [2.192, -0.206, 17.953], [3.205, 1.471, 27.205], [5.313, 2.743, 25.523], [5.133, 5.692, 21.86], [7.597, 3.958, 23.254], [6.554, 3.244, 17.976], [5.571, 5.006, 27.428], [3.314, 6.388, 25.711], [4.233, 8.37, 20.304], [5.612, 7.675, 23.826], [2.206, 6.705, 17.956], [3.115, 8.929, 27.296], [0.001, -0.023, 15.859], [2.186, 1.626, 15.796], [-0.0, 3.243, 15.89], [2.184, 4.866, 15.802], [-0.002, 6.505, 15.855], [2.182, 8.139, 15.728], [0.001, 9.705, 15.728], [2.186, 9.736, 13.6], [2.186, 0.0, 13.6], [0.0, 1.623, 13.6], [2.186, 3.245, 13.6], [0.0, 4.868, 13.6], [2.186, 6.491, 13.6], [0.0, 8.114, 13.6], [2.186, 8.114, 11.368], [0.0, 9.736, 11.368], [4.372, 0.0, 11.368], [2.186, 1.623, 11.368], [0.0, 3.245, 11.368], [2.186, 4.868, 11.368], [0.0, 6.491, 11.368], [2.186, 6.491, 9.123], [0.0, 8.114, 9.123], [2.186, 9.736, 9.123], [2.186, 0.0, 9.123], [0.0, 1.623, 9.123], [2.186, 3.245, 9.123], [0.0, 4.868, 9.123], [2.186, 4.868, 6.958], [0.0, 6.491, 6.958], [2.186, 8.114, 6.958], [0.0, 9.736, 6.958], [0.0, 0.0, 6.958], [2.186, 1.623, 6.958], [0.0, 3.245, 6.958]]}}], "notes_on_the_results": {"notes": ["a negative electron barrier means that there is none, and its size is overstated, by up to 0.79 eV, since in the slab's own method, which has no spin–orbit coupling, that band begins to fill so much later", "a bond in the sheet has changed by over 10%, so the barriers only say where the free sheet's edges would lie"]}, "run_times": ["starting structure from the learned potential PET-MAD, 2 runs (43 to 50 atoms): 44 to 71 s each on 16 vCPUs (AMD EPYC).", "r²SCAN+rVV10 relaxation in our DFT code, 2 runs (43 to 50 atoms): 932 to 1,091 s each on 16 vCPUs (AMD EPYC).", "r²SCAN+rVV10 single point in our DFT code, 2 runs (43 to 50 atoms): 164 to 204 s each on 16 vCPUs (AMD EPYC).", "r²SCAN+rVV10 single points on the whole and its two parts in our DFT code, 2 runs (43 to 50 atoms): 121 to 177 s each on 16 vCPUs (AMD EPYC).", "HSE06 run on the free sheet of Bi₂Te₃ for its spin–orbit shifts, without the coupling, started from r²SCAN, in our DFT code (5 atoms): 61 s on 16 vCPUs (Intel Xeon).", "HSE06 run on the free sheet of Bi₂Te₃ for its spin–orbit shifts, with the coupling, started from r²SCAN, in our DFT code (5 atoms): 1,877 s on 16 vCPUs (Intel Xeon)."]}